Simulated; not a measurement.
{"property": "local vibrational modes of a defect", "host": "germanium", "formula": "Ge", "defect": "Ga on a site of Ge paired with an interstitial F", "symbol": "Ga_Ge–F_i", "charge": "0", "space_group_of_the_host": "Fd-3m", "series": ["Local modes of an interstitial F paired with another defect, in germanium", "Local modes of Ga_Ge–F_i in germanium, by charge", "Local modes of Ga_Ge–F_i(0) across hosts"], "method": "Every value is calculated by DFT, and not measured, in the plane-wave PAW program VASP 6.6.1, and is in the meta-GGA r²SCAN unless it's under another method's name. The cell has 64 sites, on the measured lattice (at 298 K, doi:10.1107/S0021889875010965), with a shifted 2×2×2 k-mesh, a cutoff of 500 eV and the PAW files F_GW_new, Ga_d_GW and Ge_d. Each run began with a rough one in PBEsol. The form and spin that it starts from were the lowest at this charge in HSE06, in a search of many sites, shapes and spins in our DFT code, on an earlier build, in which this charge is stable for some Fermi levels. That leaves out states whose carrier spreads into the host's bands. Such a search misses a lower form in about 4% of cases. r²SCAN relaxed that start, and moved the light atom (F#1) by ±0.02 Å along three axes. The other force constants began as the perfect supercell's in r²SCAN, with guessed springs for new bonds. Those that a local mode needs were then calculated, by further moves along it, until at least 95% of it lay along calculated moves. That analysis is by our own code. To compare methods, r²SCAN, the screened hybrid HSE06 and the GGAs PBEsol and RPBE were each set to relax the defect in a cell of 64 sites with one k-point, and to move it there along the highest of those modes, up to three (only the highest of a degenerate set), allowing for a small change in their shape. All keep that one lattice. Each method's own would change its values. There is no dispersion term, spin–orbit coupling, temperature or zero-point expansion of the lattice.", "lab_check": "For modes of heavier atoms, r²SCAN passed a check against 45 measured lines in semiconductors, with none in an oxide. It found no mode for one. Its harmonic values of the rest were 2.0% off on average and 9% at worst, and its changes between defects in one host were 8% off, with the right sign in 269 of the 270 that were over 3%. HSE06 was about 2% off, and PBEsol and RPBE 3 to 4% too low. Over both H and heavier atoms, 45 isotope shifts were 4.6% off. Most of the measured lines were read in abstracts, reviews and tables, and no mode in a gap of the host's bands was among them.", "known_error": "No larger cell was tried in this host. In silicon, a cell of this size with this k-mesh mostly gave wavenumbers up to 3% lower than one of 216 sites, and another structure for H beside Pt or Ag. Harder PAW files at 950 eV changed 115 defects' modes by 0.5% on average and 7% at most. Moving every atom changed three defects' by at most 0.2%. A mode near a band's edge can count as local in one cell and not in another, and one can be missed if it's weakly localised, above all in a gap, or if it lies mostly on a displaced neighbour. Under 1,000 cm⁻¹ HSE06's values, which come from its forces, are now and then rough. ", "definitions": "A local mode here lies outside the perfect crystal's phonon bands (over 1% above their top, or in a gap and 2.5% clear of them), and has at least 30% of its kinetic energy on the light atoms and their neighbours. The defect's other atoms may have modes of their own, which are given apart, and only where they were calculated and lie over 2% above the bands. The point group is that of the atoms within about 3 Å of the defect, to 0.05 Å. Modes that it makes degenerate are given as one, at their mean, since the cell's shape and its k-points can split them, and can lower the point group too. Wavenumbers are harmonic unless they're called anharmonic, and are for each element's commonest isotope. Whether a mode shows in infrared absorption or Raman scattering isn't calculated. A light atom's force constants and own wavenumbers are with every other atom held, along its three principal axes, and aren't lines of a spectrum. Its quartiles are those of the wavenumbers among which its kinetic energy along that axis is shared once all atoms move. Inside the host's bands these are rough, since they rest mostly on the perfect crystal's force constants, and are no sharp lines. A small v is a vacancy.", "structure_in_r²SCAN": {"shape": "One F lies between the sites, with 1 Ge at 1.86 Å and 1 Ga at 1.95 Å. One Ga lies 0.58 Å from a 4-fold site of Ge, with 1 F at 1.95 Å and 3 Ge at 2.38 to 2.40 Å. Those two atoms are 1.95 Å apart.", "point_group": "C1, but within 0.15 Å of Cs", "atoms_Å": {"F#1": "0.000 0.000 0.000", "Ge#2": "-0.534 -1.210 -1.303", "Ga#3": "1.562 0.875 0.774", "Ge#4": "-0.108 2.092 1.986", "Ge#5": "2.690 1.966 -1.020", "Ge#6": "1.317 -2.307 -2.408"}, "largest_force_left_eV/Å": 0.01}, "electrons_in_r²SCAN": {"net_spin_μB": 0, "least_gap_within_one_spin_at_the_k_point_eV": 0.75, "energies_of_other_net_spins_above_it_unrelaxed_with_64_sites_and_one_k_point_eV": {"2 μB": 0.89}}, "top_of_the_host's_phonon_bands_in_r²SCAN": "297 cm⁻¹, from the force constants of a perfect cell of 216 sites.", "local_modes": [{"r²SCAN_wavenumber_cm⁻¹": 554, "degeneracy": 1, "lies": "87% above the host's phonon bands", "motion": "It mainly stretches Ge#2–F#1.", "shares_of_its_kinetic_energy": {"F#1": 0.9, "Ge#2": 0.08}, "moves_for_a_longest_of_1": {"F#1": "0.50 0.61 0.62", "Ge#2": "-0.04 -0.10 -0.10", "Ga#3": "-0.06 -0.03 -0.02"}, "changes_of_bonds_with_those_moves": {"F#1–Ge#2": 1.12, "F#1–Ga#3": -0.99}, "direction_of_F#1's_move": "5° from a ⟨111⟩ direction", "by_method_with_64_sites_and_one_k_point_cm⁻¹": {"r²SCAN": 546, "HSE06": 554, "PBEsol": 497, "RPBE": 485}, "methods'_range_as_%_of_their_mean": 13.2}, {"r²SCAN_wavenumber_cm⁻¹": 312, "degeneracy": 1, "lies": "5% above the host's phonon bands", "shares_of_its_kinetic_energy": {"Ga#3": 0.32, "Ge#2": 0.19, "F#1": 0.11, "Ge#4": 0.1, "Ge#5": 0.09, "Ge#6": 0.07}, "moves_for_a_longest_of_1": {"F#1": "-0.91 0.21 0.37", "Ge#2": "0.24 -0.40 -0.47", "Ga#3": "0.88 -0.02 -0.18", "Ge#4": "-0.32 0.25 0.25", "Ge#5": "-0.13 -0.09 0.42", "Ge#6": "-0.40 0.08 0.08"}, "changes_of_bonds_with_those_moves": {"F#1–Ge#2": 0.66, "F#1–Ga#3": 1.11}, "by_method_with_64_sites_and_one_k_point_cm⁻¹": {"r²SCAN": 312, "HSE06": 312, "PBEsol": 303, "RPBE": 308}, "methods'_range_as_%_of_their_mean": 3.0}], "light_atoms_in_r²SCAN": [{"atom": "F#1", "neighbours_Å": {"Ge#2": 1.857, "Ga#3": 1.95}, "angle_between_them_°": 143, "principal_axes": [{"axis": "-0.51 -0.60 -0.61", "force_constant_eV/Å²": 19.5, "own_wavenumber_cm⁻¹": 529, "quartiles_cm⁻¹": [550, 550, 550]}, {"axis": "-0.85 0.27 0.45", "force_constant_eV/Å²": 2.84, "own_wavenumber_cm⁻¹": 201, "quartiles_cm⁻¹": [100, 170, 270]}, {"axis": "0.10 -0.75 0.65", "force_constant_eV/Å²": 0.61, "own_wavenumber_cm⁻¹": 93, "quartiles_cm⁻¹": [30, 100, 120]}]}], "bonds_by_method_with_64_sites_and_one_k_point_Å": {"F#1–Ge#2": {"r²SCAN": 1.862, "HSE06": 1.847, "PBEsol": 1.885, "RPBE": 1.905}}, "host_crystal": {"primitive_cell_Å": ["0.0000 2.8289 -2.8289", "-2.8285 -2.8288 0.0000", "0.0000 2.8289 2.8289"], "supercell_matrices": {"64 sites": [[2, 4, 2], [2, 0, 2], [2, 0, -2]]}}, "run_times": ["r²SCAN relaxation, force constants and local modes, in VASP, in the small cell, on a 2×2×2 k-mesh (65 atoms): 8,206 s on 32 vCPUs (AMD EPYC).", "r²SCAN relaxation and displacements, in VASP, in the small cell (65 atoms): 4,377 s on 16 vCPUs (AMD EPYC).", "HSE06 relaxation and displacements, in VASP, in the small cell (65 atoms): 4,026 s on 32 vCPUs (Intel Xeon).", "PBEsol relaxation and displacements, in VASP, in the small cell (65 atoms): 806 s on 16 vCPUs (AMD EPYC).", "RPBE relaxation and displacements, in VASP, in the small cell (65 atoms): 1,128 s on 16 vCPUs (AMD EPYC).", "r²SCAN single point at another spin, in VASP, in the small cell (65 atoms): 271 s on 32 vCPUs (Intel Xeon)."]}